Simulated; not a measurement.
{"formula": "SrMnPdAs2", "space_group": "I-4m2", "property": "plasma frequency and Fermi velocity", "method": {"name": "r²SCAN", "program": "The DFT code and BoltzTraP2 26.3.1", "known_error": "In our tests on 28 metals, its plasma frequencies missed the measured ones by 13% in the median and were mostly too high, most of all in the magnets Fe and FeSn, at 1.7 and 2.6 times the measured."}, "notes": ["BoltzTraP2 interpolated the bands from 156 irreducible k-points. The sums over the Fermi surface are at 300 K, without spin–orbit coupling. The plasma frequency is Drude's, unscreened. All electrons are taken to have one mean free path λ, which isn't calculated. Correlations that make electrons heavier are left out.", "These are the figures of the magnetic order that is given, and can change much with that order.", "The remaining notes are on the crystal's structure and ground state.", "r²SCAN can give a metal moments that are too large, or that the real one lacks, and can choose the wrong order."], "caution": "The crystal's structure or ground state is in some doubt; see the notes after the results.", "structure": {"cell": {"a": 4.208, "c": 11.728}, "sites": [["Sr", "2a", 0, 0, 0], ["Mn", "2c", 0, 0.5, 0.25], ["Pd", "2d", 0, 0.5, 0.75], ["As", "4e", 0, 0, 0.3712]], "relaxed_in": "r²SCAN", "starting_structure": "a calculated one from the Alexandria database"}, "values": {"plasma_frequency_eV": 2.79, "rms_fermi_velocity_1e5_m_per_s": 4.01, "resistivity_times_mean_free_path_1e-16_ohm_m2": 27.1, "lowest_plasma_frequency_eV": 1.58, "highest_plasma_frequency_eV": 3.23, "resistivity_times_mean_free_path_along_best_axis_1e-16_ohm_m2": 20.6, "resistivity_times_mean_free_path_along_worst_axis_1e-16_ohm_m2": 71.3}, "ground_state": {"method": "r²SCAN", "program": "dft", "energy_above_hull_meV_per_atom": 53, "magnetic_order": "antiferromagnetic"}, "notes_on_the_results": {"notes": ["The plasma frequency is 3.23 eV in the ab plane and 1.58 along c, with a root mean square of 2.79. On their own k-mesh, these sums have 0.38 states per eV and atom at the Fermi level.", "The resistivity times λ is 20.6 × 10⁻¹⁶ Ω m² in the ab plane and 71.3 along c, with a harmonic mean of 27.1.", "The remaining notes are on the crystal's structure and ground state.", "In its magnetic order, a distortion shifts atoms by up to 0.06 Å, which is averaged out in the structure that is given."]}, "run_times": {"this_property": ["r²SCAN single point with band energies, 5 runs (20 atoms, 288 k-points, spin-polarised): from 62 s (bands at 36 k-points) to 6.0 min (bands at 320 k-points) on 16 vCPUs, summing to 15 min.", "BoltzTraP2, band interpolation and Boltzmann transport, 3 runs (20 atoms, 24 bands): from 5 s (63 irreducible k-points) to 7 s (156 irreducible k-points) on 4 vCPUs (AMD EPYC), summing to 18 s.", "Together these used 4.0 vCPU-hours."]}}